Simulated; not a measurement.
{"formula": "YAuGa5", "space_group": "P4/mmm", "property": "plasma frequency and Fermi velocity", "method": {"name": "r²SCAN", "program": "The DFT code and BoltzTraP2 26.3.1", "known_error": "In our tests on 28 metals, its plasma frequencies missed the measured ones by 13% in the median and were mostly too high, most of all in the magnets Fe and FeSn, at 1.7 and 2.6 times the measured."}, "notes": ["BoltzTraP2 interpolated the bands from 924 irreducible k-points. The sums over the Fermi surface are at 300 K, without spin–orbit coupling. The plasma frequency is Drude's, unscreened. All electrons are taken to have one mean free path λ, which isn't calculated. Correlations that make electrons heavier are left out."], "structure": {"cell": {"a": 4.425, "c": 6.872}, "sites": [["Y", "1a", 0, 0, 0], ["Au", "1b", 0, 0, 0.5], ["Ga", "1c", 0.5, 0.5, 0], ["Ga", "4i", 0, 0.5, 0.2896]], "relaxed_in": "r²SCAN", "starting_structure": "a calculated one from the Alexandria database"}, "values": {"plasma_frequency_eV": 5.92, "rms_fermi_velocity_1e5_m_per_s": 8.92, "resistivity_times_mean_free_path_1e-16_ohm_m2": 13.3, "lowest_plasma_frequency_eV": 4.57, "highest_plasma_frequency_eV": 6.49, "resistivity_times_mean_free_path_along_best_axis_1e-16_ohm_m2": 11.3, "resistivity_times_mean_free_path_along_worst_axis_1e-16_ohm_m2": 21.0}, "ground_state": {"method": "r²SCAN", "program": "dft", "energy_above_hull_meV_per_atom": 93, "magnetic_order": "none"}, "notes_on_the_results": {"notes": ["The plasma frequency is 6.49 eV in the ab plane and 4.57 along c, with a root mean square of 5.92. On their own k-mesh, these sums have 0.32 states per eV and atom at the Fermi level.", "The resistivity times λ is 11.3 × 10⁻¹⁶ Ω m² in the ab plane and 21.0 along c, with a harmonic mean of 13.3."]}, "run_times": {"this_property": ["r²SCAN single point with band energies, 2 runs (7 atoms, 384 k-points): 17 s (bands at 72 k-points) and 18 s (bands at 160 k-points) on 4 vCPUs (Intel Xeon).", "r²SCAN single point with band energies, 5 runs (7 atoms, 384 k-points): from 7 s (bands at 320 k-points) to 16 s (bands at 924 k-points) on 16 vCPUs (AMD EPYC), summing to 51 s.", "BoltzTraP2, band interpolation and Boltzmann transport, 4 runs (7 atoms, 4 bands): from 14 s (72 irreducible k-points) to 20 s (924 irreducible k-points) on 4 vCPUs (AMD EPYC), summing to 62 s.", "Together these used 20 vCPU-minutes."]}}